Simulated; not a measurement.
{"formula": "Ca2YGaTe5", "space_group": "Cmc2_1", "property": "Bader charges", "method": {"name": "r²SCAN+rVV10, with Bader's analysis of the density", "program": "our DFT code", "known_error": "In our tests on over 100 crystals, our DFT code's and VASP's mean charges of an element differed by 0.01 e in the median, and by about 0.3 e at most, in perchlorates, where our DFT code's match a calculation with all the electrons."}, "notes": ["Sites are numbered by element in the order of the structure's list, and are given only where an element's atoms differ by 0.05 e or more.", "A Bader charge is not an oxidation state: in a salt it's usually smaller, and in an alloy it also counts how the atoms share the space.", "Our own script averages the atoms' charges, and gives any maximum of the density on a bond between two like atoms of a non-metal or metalloid to those atoms.", "The values leave out spin–orbit coupling.", "The remaining notes are on the crystal's structure and ground state.", "Without spin–orbit coupling, a narrow gap in r²SCAN+rVV10 of a compound of Sb, Te, Hg or Tl can be too wide as well as too narrow.", "With spin–orbit coupling a gap in r²SCAN+rVV10 is usually too narrow, so it needn't be nearer the real one than the gap without."], "structure": {"cell": {"a": 4.25, "b": 19.561, "c": 13.412}, "sites": [["Ca", "4a", 0, 0.1188, 0], ["Ca", "4a", 0, 0.1238, 0.3533], ["Y", "4a", 0, 0.2031, 0.6539], ["Ga", "4a", 0, 0.4416, 0.2454], ["Te", "4a", 0, 0.0417, 0.6297], ["Te", "4a", 0, 0.2933, 0.9949], ["Te", "4a", 0, 0.3151, 0.32], ["Te", "4a", 0, 0.3569, 0.6736], ["Te", "4a", 0, 0.4964, 0.9129]], "relaxed_in": "r²SCAN+rVV10", "starting_structure": "a calculated one from the Alexandria database"}, "values": {"mean_charges_e": {"Ca": 1.51, "Y": 1.85, "Ga": 0.64, "Te": -1.1}, "charges_of_unlike_sites_e": {"Te1": -0.7, "Te2": -1.31, "Te3": -1.1, "Te4": -1.39, "Te5": -0.99}, "mean_basin_volumes_Å3": {"Ca": 15.6, "Y": 16.2, "Ga": 17.1, "Te": 42.9}}, "ground_state": {"method": "r²SCAN+rVV10", "program": "our DFT code", "energy_above_hull_meV_per_atom": 52, "magnetic_order": "none"}, "run_times": {"this_property": ["Our DFT code, r²SCAN+rVV10 single point with Bader charges (18 atoms, 80 k-points): 30 s on 16 vCPUs (AMD EPYC)."]}}